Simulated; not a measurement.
{"formula": "Pt2Ga2O7", "space_group": "Fd-3m", "property": "phonon spectrum", "method": {"name": "harmonic phonons by finite displacements in r²SCAN", "program": "Our DFT code for the forces and phonopy 4.13 for the interpolation, with our own scripts for the force constants and sums", "known_error": "In our tests of r²SCAN, 11 of 136 crystals with a measured structure had an imaginary mode, and in 7 crystals whose lowest mode was at 20i to 73i cm⁻¹, VASP's lay within 9 cm⁻¹ of it."}, "notes": ["The force constants are from frozen waves at 3 distinct wavevectors, on a superlattice that is at least 13 Å across.", "The LO–TO splitting is from Born charges and ε∞ found by perturbation theory in our DFT code with r²SCAN.", "The zone's boundary is listed only where a wave doubles the cell.", "The dispersion's lines are in the reciprocal axes of the conventional cell, and run from Γ up to the wave that doubles the primitive cell. A point with * is interpolated, which is least sure for the lowest branches, and can make a real mode imaginary. At ζ = 0 the longitudinal modes have their shift for that direction.", "A negative frequency is an imaginary one.", "The values leave out spin–orbit coupling.", "The remaining notes are on the crystal's structure and ground state.", "In our tests on compounds of Rh, Ir, Pd, Pt or Au with oxygen or a halogen, the gap in r²SCAN was typically 30 to 50% narrower than HSE06's, which may itself be too wide."], "caution": "Some of these results are doubtful; see the notes after them.", "structure": {"origin_choice": 2, "cell": {"a": 9.664}, "sites": [["Pt", "16c", 0, 0, 0], ["Ga", "16d", 0.5, 0.5, 0.5], ["O", "8b", 0.375, 0.375, 0.375], ["O", "48f", 0.3523, 0.125, 0.125]], "relaxed_in": "r²SCAN", "starting_structure": "a calculated one from the Alexandria database"}, "values": {"has_imaginary_modes": true, "most_imaginary_frequency_cm-1": -55, "most_imaginary_at": "X", "highest_frequency_cm-1": 824, "optical_frequencies_at_gamma_cm-1": [81, 81, 81, 121, 121, 121, 135, 135, 146, 146, 146, 200, 200, 200, 216, 216, 216, 217, 217, 217, 219, 219, 246, 295, 321, 321, 321, 344, 344, 344, 381, 381, 381, 391, 391, 391, 480, 480, 480, 489, 489, 503, 534, 547, 547, 547, 598, 598, 601, 601, 601, 733, 733, 733, 746, 746, 746, 777, 777, 777, 809, 809, 809], "frequencies_at_zone_boundary_cm-1": {"X": [-55, -55, 80, 80, 83, 83, 122, 122, 135, 135, 139, 139, 154, 154, 167, 167, 189, 189, 190, 190, 204, 204, 225, 225, 240, 240, 339, 339, 347, 347, 357, 357, 369, 369, 371, 371, 387, 387, 391, 391, 474, 474, 502, 502, 532, 532, 536, 536, 549, 549, 572, 572, 609, 609, 723, 723, 765, 765, 769, 769, 783, 783, 789, 789, 823, 823], "L": [79, 92, 92, 95, 95, 111, 111, 126, 126, 134, 134, 135, 150, 154, 154, 159, 167, 167, 187, 199, 215, 215, 218, 218, 248, 250, 326, 329, 336, 336, 337, 359, 359, 360, 378, 378, 390, 390, 417, 440, 458, 458, 515, 515, 530, 539, 539, 540, 543, 557, 557, 599, 606, 606, 724, 724, 747, 765, 770, 770, 776, 779, 779, 814, 814, 815]}, "dispersion_cm-1": {"(ζ, 0, 0)": {"ζ = 0": [0, 0, 0, 81, 81, 81, 121, 121, 135, 135, 143, 146, 146, 172, 200, 200, 200, 216, 216, 216, 217, 217, 217, 219, 219, 246, 295, 321, 321, 326, 344, 344, 344, 381, 381, 381, 391, 391, 430, 480, 480, 480, 489, 489, 503, 534, 547, 547, 547, 598, 598, 601, 601, 611, 733, 733, 746, 746, 746, 774, 777, 777, 777, 809, 809, 809], "ζ = 1/2*": [40, 40, 85, 85, 99, 112, 112, 113, 128, 128, 129, 136, 147, 147, 163, 174, 195, 200, 200, 205, 209, 220, 223, 223, 243, 274, 277, 330, 330, 331, 353, 353, 359, 361, 380, 380, 396, 396, 398, 442, 477, 477, 499, 508, 520, 521, 534, 547, 547, 576, 588, 588, 607, 608, 725, 725, 754, 758, 758, 776, 776, 780, 780, 804, 815, 815], "ζ = 1": [-55, -55, 80, 80, 83, 83, 122, 122, 135, 135, 139, 139, 154, 154, 167, 167, 189, 189, 190, 190, 204, 204, 225, 225, 240, 240, 339, 339, 347, 347, 357, 357, 369, 369, 371, 371, 387, 387, 391, 391, 474, 474, 502, 502, 532, 532, 536, 536, 549, 549, 572, 572, 609, 609, 723, 723, 765, 765, 769, 769, 783, 783, 789, 789, 823, 823]}, "(ζ, ζ, 0)": {"ζ = 0": [0, 0, 0, 81, 81, 81, 121, 121, 135, 135, 143, 146, 146, 172, 200, 200, 200, 216, 216, 216, 217, 217, 217, 219, 219, 246, 295, 321, 321, 326, 344, 344, 344, 381, 381, 381, 391, 391, 430, 480, 480, 480, 489, 489, 503, 534, 547, 547, 547, 598, 598, 601, 601, 611, 733, 733, 746, 746, 746, 774, 777, 777, 777, 809, 809, 809], "ζ = 1/2*": [56, 74, 83, 92, 99, 108, 109, 124, 128, 130, 131, 136, 138, 145, 148, 166, 182, 196, 196, 199, 210, 212, 213, 240, 244, 261, 315, 318, 330, 343, 343, 355, 358, 370, 379, 382, 383, 396, 401, 430, 459, 475, 511, 517, 522, 523, 536, 537, 551, 560, 571, 600, 601, 605, 724, 724, 752, 766, 769, 770, 777, 779, 780, 805, 814, 821], "ζ = 1": [-55, -55, 80, 80, 83, 83, 122, 122, 135, 135, 139, 139, 154, 154, 167, 167, 189, 189, 190, 190, 204, 204, 225, 225, 240, 240, 339, 339, 347, 347, 357, 357, 369, 369, 371, 371, 387, 387, 391, 391, 474, 474, 502, 502, 532, 532, 536, 536, 549, 549, 572, 572, 609, 609, 723, 723, 765, 765, 769, 769, 783, 783, 789, 789, 823, 823]}, "(ζ, ζ, ζ)": {"ζ = 0": [0, 0, 0, 81, 81, 81, 121, 121, 135, 135, 143, 146, 146, 172, 200, 200, 200, 216, 216, 216, 217, 217, 217, 219, 219, 246, 295, 321, 321, 326, 344, 344, 344, 381, 381, 381, 391, 391, 430, 480, 480, 480, 489, 489, 503, 534, 547, 547, 547, 598, 598, 601, 601, 611, 733, 733, 746, 746, 746, 774, 777, 777, 777, 809, 809, 809], "ζ = 1/4*": [56, 56, 79, 85, 91, 91, 120, 120, 134, 134, 140, 140, 157, 162, 162, 162, 175, 198, 198, 211, 215, 215, 223, 223, 242, 279, 285, 317, 329, 329, 351, 351, 353, 364, 379, 379, 389, 389, 422, 464, 467, 467, 508, 508, 517, 535, 535, 535, 546, 583, 583, 603, 603, 606, 727, 727, 747, 759, 759, 770, 777, 779, 779, 811, 811, 812], "ζ = 1/2": [79, 92, 92, 95, 95, 111, 111, 126, 126, 134, 134, 135, 150, 154, 154, 159, 167, 167, 187, 199, 215, 215, 218, 218, 248, 250, 326, 329, 336, 336, 337, 359, 359, 360, 378, 378, 390, 390, 417, 440, 458, 458, 515, 515, 530, 539, 539, 540, 543, 557, 557, 599, 606, 606, 724, 724, 747, 765, 770, 770, 776, 779, 779, 814, 814, 815]}}, "density_of_states": {"bin_width_cm-1": 50, "percent_of_modes": [1, 7, 12, 9, 9, 1, 7, 12, 2, 3, 11, 4, 3, 0, 3, 11, 4], "percent_imaginary": 0.3}, "mean_frequency_cm-1": null, "zero_point_energy_meV_per_atom": null, "vibrational_entropy_J_per_K_mol_atoms": null, "isochoric_heat_capacity_J_per_K_mol_atoms": null}, "ground_state": {"method": "r²SCAN", "program": "our DFT code", "energy_above_hull_meV_per_atom": 107, "magnetic_order": "none"}, "notes_on_the_results": {"notes": ["There are imaginary modes at 1 of the 3 wavevectors that were calculated. The lowest calculated mode is 55i cm⁻¹ at X. It has 46% of its kinetic energy on Pt and 44% on O. O moves furthest. So the crystal would distort at 0 K, unless zero-point motion prevents it. Heat can make such a structure stable, which harmonic phonons can't show.", "The optical frequencies at Γ are without the shift of the longitudinal modes, which takes none above the highest.", "The sums over the modes don't count as values, since they need every mode to be real. With every imaginary mode, which is 0.3% of all, taken as a real one of the same size, the sums over the zone give a mean frequency of 393 cm⁻¹, a zero-point energy of 73.1 meV per atom, and at 298 K an entropy of 18.9 and a heat capacity of 18.1 J/(K·mol of atoms). The lowest gap in the spectrum runs from 479 to 489 cm⁻¹."]}, "run_times": {"this_property": ["Our DFT code, r²SCAN single point (22 atoms, 4×4×4 k-mesh): 25 s on 4 vCPUs (Intel Xeon).", "Our DFT code, r²SCAN single point, 19 runs: from 10 s (22 atoms, 4×4×4 k-mesh) to 42 s (44 atoms, 32 k-points) on 16 vCPUs (Intel Xeon), summing to 7.0 min.", "Our DFT code, r²SCAN DFPT permittivity and Born charges with their ground state (22 atoms, 4×4×4 k-mesh, further k-points of its own for the field's response): 11 s on 16 vCPUs (Intel Xeon).", "phonopy, phonon spectrum and thermal properties from given force constants (22 atoms): 4 s on 4 vCPUs (AMD EPYC).", "phonopy, phonon density of states from given force constants (22 atoms): 2 s on 4 vCPUs (AMD EPYC).", "phonopy, phonon dispersion from given force constants (22 atoms): 1 s on 4 vCPUs (AMD EPYC).", "Together these used 1.9 vCPU-hours."]}}